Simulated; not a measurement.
{"material": "amorphous Ge₃₅Te₃₄S₃₁", "family": "selector and phase-change alloys", "design": {"base": "Ge", "second": "Te", "second_percent": 34, "third": "S", "third_percent": 31, "fourth": null, "fourth_percent": 0}, "nominal_atomic_percent": {"Ge": 35.0, "S": 31.0, "Te": 34.0}, "method": "One cell of this glass, which learned potentials quenched from the melt and DFT then relaxed. One cell's values scatter about the glass's. The melts were cooled under a load, which was chosen to bring six trial glasses near their measured densities. So fast a quench leaves more disorder than a real glass has, and the composition may really crystallise or unmix. VASP then calculated the cells in r²SCAN+rVV10 at one k-point, without spin. A learned potential proposes how the ions follow a strain or a field, and directions in which it slides are pinned. That can leave one cell's modulus a fifth too high. The moduli are Voigt's averages, an upper bound. Neighbours are counted within 0.4 Å of the sum of their covalent radii but not across four-membered rings, and their means are over the atoms. The mean bond length averages each kind of bond's median. The formation energy is from the elements' crystals and molecules, with no correction. The electrons' responses are plain r²SCAN's. The spectrum is of independent electrons on a finer mesh, with the empty bands raised by HSE06's shift. Tauc's line is fitted where α is 100,000 to 400,000 per cm. The index is at 1550 nm, from that spectrum alone. The index leaves out the defects' absorption, below the Tauc gap or under 0.25 eV in r²SCAN. A nearly gapless cell's index can be a fifth from the others'.", "check_against_measurements": {"summary": "Against measurements on chalcogenide films and glasses, this method's mean error, and its root-mean-square error in a change, were: density 3% low and 4% (32 cases, and 1 with no value); Young's modulus 14% low and 20% (32 cases); index 7% high and 11% (18 cases); dielectric constant κ 4% high and 24% (8 cases, and 2 with no value); Tauc gap 22% low and 29% (27 cases). Over amorphous materials of all sorts, they were 1% high and 2% for 50 bond lengths, and 1% high and 13% for 53 coordination numbers. Between like materials the Tauc gap did no better than predicting no change. There were too few cases to judge dielectric constant κ. No formation energy or thermal conductivity was compared.", "properties": {"density": {"bar": "met", "least_change_taken_as_resolved": "10%"}, "Young's modulus": {"bar": "missed, with an error in a change of 20%, against a bar of 13% and 44% for predicting no change", "least_change_taken_as_resolved": "22%"}, "refractive index": {"bar": "missed, with an error in a change of 11%, against a bar of 3.5% and 22% for predicting no change", "least_change_taken_as_resolved": "13%"}, "mean bond length": {"bar": "missed, with an error in a change of 2.7% among films, against a bar of 2% and 22% for predicting no change", "least_change_taken_as_resolved": "4%"}, "mean coordination number": {"bar": "missed, with an error in a change of 13% (15% among films), against a bar of 10% and 69% for predicting no change", "least_change_taken_as_resolved": "17%"}}, "failed": {"Tauc gap, between like materials": "an error in a change of 29%, against a bar of 9% and 24% for predicting no change"}}, "atoms_in_the_cell": {"Ge": 35, "S": 31, "Te": 34}, "density_g_per_cm3": 4.305, "youngs_modulus_gpa": 19.566, "mean_coordination": 2.72, "mean_bond_length_angstrom": 2.47, "formation_energy_ev_per_atom": -0.092, "refractive_index": 3.261, "bulk_modulus_gpa": 15.613, "shear_modulus_gpa": 7.577, "hse06_gap_between_levels_at_gamma_ev": 1.179, "failures": ["It gave no response to a field. Its ε∞ was very uneven or far too large, as a level in the gap can make it, and is left out."], "structure_from_the_learned_potential": {"cubic_cell_side_angstrom": 14.377, "positions_angstrom": {"Ge": [[10.555, 10.948, 8.894], [13.007, 8.287, 13.832], [7.716, 0.007, 10.982], [13.267, 10.38, 11.016], [10.944, 1.011, 5.816], [11.5, 5.052, 13.901], [1.49, 6.832, 1.243], [6.049, 3.01, 13.41], [4.64, 5.14, 1.676], [6.564, 14.174, 4.562], [1.466, 2.501, 6.223], [8.624, 7.121, 13.333], [7.331, 11.584, 13.163], [6.549, 6.385, 4.403], [0.352, 2.245, 9.567], [10.198, 7.04, 6.487], [8.715, 5.047, 6.651], [12.933, 8.507, 8.179], [11.191, 1.668, 13.066], [14.149, 0.962, 3.933], [4.843, 11.401, 13.685], [8.31, 11.687, 2.768], [12.444, 13.677, 10.324], [3.644, 12.172, 2.561], [2.319, 12.793, 6.376], [11.572, 2.247, 2.129], [4.017, 0.595, 10.343], [2.282, 9.107, 6.513], [10.16, 6.219, 3.093], [1.397, 5.471, 8.337], [8.157, 4.04, 12.598], [7.526, 1.105, 7.613], [3.487, 3.827, 10.965], [2.091, 9.15, 2.983], [10.562, 10.918, 14.377]], "S": [[1.66, 1.203, 8.074], [2.982, 8.451, 1.062], [10.569, 13.2, 9.14], [9.265, 4.857, 0.051], [1.586, 11.298, 2.749], [3.502, 8.718, 4.669], [13.893, 10.262, 13.154], [12.701, 1.297, 9.35], [8.249, 10.526, 0.599], [12.579, 3.394, 12.859], [5.014, 10.795, 1.465], [8.84, 13.083, 12.618], [14.107, 12.206, 10.022], [4.791, 2.68, 9.597], [11.62, 6.426, 4.898], [11.038, 10.198, 10.964], [10.063, 1.631, 0.596], [13.444, 1.049, 1.815], [12.257, 10.5, 7.473], [2.396, 4.809, 1.372], [11.233, 7.108, 8.49], [0.405, 7.665, 3.043], [13.972, 4.269, 8.896], [4.515, 4.526, 12.836], [8.207, 4.82, 4.439], [7.946, 5.916, 11.453], [0.998, 10.853, 6.223], [10.234, 2.082, 3.859], [14.2, 8.636, 10.012], [0.179, 6.651, 13.83], [4.599, 5.504, 3.857]], "Te": [[4.787, 12.123, 4.961], [7.151, 13.993, 2.051], [12.573, 11.21, 3.47], [7.288, 8.224, 2.786], [0.278, 7.216, 6.622], [5.629, 0.577, 12.648], [12.532, 13.858, 12.894], [3.047, 14.289, 1.133], [13.377, 2.976, 5.423], [2.612, 12.654, 13.326], [3.222, 12.042, 8.904], [8.675, 13.542, 5.988], [6.554, 5.126, 8.029], [5.885, 7.42, 6.697], [2.922, 4.59, 6.49], [11.518, 8.76, 1.532], [11.454, 7.027, 12.14], [2.36, 1.2, 4.152], [9.262, 9.321, 5.604], [7.276, 9.539, 11.491], [3.647, 9.308, 8.732], [5.795, 13.291, 8.948], [13.135, 13.333, 5.258], [10.744, 12.753, 2.09], [5.866, 2.008, 5.652], [5.926, 2.904, 1.595], [12.438, 4.782, 1.988], [8.274, 9.917, 8.119], [6.114, 7.05, 0.495], [2.832, 6.28, 10.313], [9.833, 2.96, 7.574], [4.554, 9.324, 12.12], [1.496, 2.379, 11.888], [9.472, 2.243, 11.177]]}}, "structure_relaxed_by_dft": {"cubic_cell_side_angstrom": 14.482, "positions_angstrom": {"Ge": [[10.767, 11.154, 8.839], [13.084, 8.253, 13.884], [7.606, 14.189, 11.34], [13.324, 10.479, 11.102], [11.163, 1.527, 5.655], [11.709, 5.052, 13.959], [1.508, 6.798, 1.293], [6.02, 3.174, 13.513], [4.744, 5.189, 1.803], [6.56, 14.31, 4.378], [1.105, 2.237, 6.498], [8.881, 7.093, 13.406], [7.474, 11.566, 13.528], [6.593, 6.346, 4.656], [0.491, 2.188, 9.774], [10.124, 7.239, 6.515], [8.874, 5.124, 6.84], [13.006, 8.593, 8.233], [11.096, 1.687, 12.906], [14.128, 0.907, 3.84], [5.013, 11.298, 13.947], [8.505, 11.814, 2.772], [12.636, 13.786, 10.299], [3.601, 12.144, 2.671], [3.017, 12.948, 6.938], [11.582, 2.131, 2.002], [3.844, 0.795, 10.321], [2.233, 9.38, 6.71], [9.996, 5.963, 3.136], [1.464, 5.411, 8.35], [8.144, 4.089, 12.585], [7.25, 1.861, 7.109], [3.279, 4.011, 11.313], [2.113, 9.084, 3.12], [10.59, 10.626, 14.411]], "S": [[1.867, 1.01, 8.457], [3.029, 8.407, 1.188], [10.796, 13.392, 9.035], [9.347, 4.845, 14.369], [1.557, 11.212, 2.86], [3.454, 8.776, 4.896], [13.923, 10.281, 13.25], [12.938, 1.303, 9.378], [8.313, 10.345, 0.782], [12.283, 3.471, 12.399], [5.046, 10.751, 1.643], [8.865, 13.217, 13.336], [14.284, 12.263, 10.131], [4.543, 2.965, 9.856], [11.452, 6.627, 4.83], [11.094, 10.431, 10.944], [10.066, 1.676, 0.393], [13.406, 0.817, 1.705], [12.458, 10.606, 7.443], [2.509, 4.808, 1.393], [11.218, 7.3, 8.504], [0.439, 7.574, 3.128], [14.18, 4.174, 8.94], [4.567, 4.815, 12.985], [8.222, 4.718, 4.659], [8.087, 6.006, 11.469], [1.328, 11.372, 6.525], [10.094, 1.801, 3.607], [14.199, 8.688, 10.123], [0.187, 6.633, 13.965], [4.614, 5.632, 3.973]], "Te": [[4.941, 12.188, 4.962], [7.237, 14.013, 1.898], [12.651, 11.422, 3.434], [7.566, 8.078, 2.991], [0.279, 7.319, 6.732], [5.53, 0.735, 12.827], [12.455, 13.977, 12.849], [2.986, 14.216, 1.219], [13.332, 3.271, 4.818], [2.867, 12.607, 13.428], [4.719, 11.762, 8.715], [8.569, 14.139, 6.05], [6.631, 4.873, 8.087], [5.85, 7.294, 6.983], [2.791, 4.317, 6.483], [11.7, 8.67, 1.544], [11.534, 7.078, 12.141], [2.208, 0.949, 4.358], [9.261, 9.535, 5.623], [7.514, 9.814, 11.53], [3.556, 9.157, 8.903], [5.88, 0.09, 8.698], [12.776, 13.549, 5.227], [10.873, 12.697, 1.74], [5.457, 2.053, 5.032], [5.992, 2.939, 1.619], [12.67, 4.492, 2.176], [8.381, 10.419, 8.083], [6.255, 7.065, 0.662], [2.629, 6.389, 10.448], [10.442, 3.334, 7.647], [4.96, 9.169, 12.349], [1.403, 2.37, 12.208], [9.165, 1.992, 11.116]]}}, "run_times": ["melt and quench on a learned NEP in LAMMPS, and an anneal on PET-MAD-S 1.6, 6 runs (100 atoms): 756 to 800 s each on 4 vCPUs (Intel Xeon).", "r²SCAN+rVV10 relaxation in VASP, 6 runs (100 atoms): 705 to 1,652 s each on 16 vCPUs (AMD EPYC, Intel Xeon).", "r²SCAN response to a field in VASP, 4 runs (100 atoms): 1,517 to 3,431 s each on 16 vCPUs (AMD EPYC, Intel Xeon).", "r²SCAN+rVV10 force constants in VASP, 4 runs (100 atoms): 525 to 954 s each on 16 vCPUs (AMD EPYC, Intel Xeon).", "r²SCAN+rVV10 elastic constants in VASP, 6 runs (100 atoms): 1,012 to 1,820 s each on 16 vCPUs (AMD EPYC, Intel Xeon).", "HSE06 levels in VASP, 4 runs (100 atoms): 171 to 262 s each on 16 vCPUs (AMD EPYC, Intel Xeon).", "r²SCAN optical spectrum in VASP, 4 runs (100 atoms): 517 to 799 s each on 16 vCPUs (AMD EPYC, Intel Xeon)."]}